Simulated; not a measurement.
{"material": "amorphous SiO₂/largely crystalline HfO₂ with an oxide layer of 75% Th and 25% B", "family": "dipole layers between amorphous silica and largely crystalline hafnia", "design": {"dopant": "B", "codopant": "Th", "share": 75}, "added_cations_1e14_per_cm2": {"B": 1.81, "Th": 5.44}, "method": "Learned potentials made this structure. NEP89 quenched the two films, and PET-MAD relaxed them, and then, with every mass set to 25 u, melted the middle of the stack at 5000 K, held it at 3200 K for 4.5 ps, cooled it to 1400 K in 9 ps and then to 100 K, and relaxed it. r²SCAN at 500 eV (PAW, Γ point, dipole correction) then relaxed it for up to 12 steps, towards 0.12 eV/Å. Atoms tagged 0 stayed where the potentials put them, and those tagged 2 moved as one body. The undoped stacks' and crystalline oxides' values were calculated beforehand in the DFT code, with the same PAW files. A threshold shift is the vacuum step of a blank, which is the same stack with a layer of HfO₂, less this stack's.", "check_against_measurements": "This method missed its check: for six elements, differences between mean shifts were 0.32 V off, where 0.25 was allowed and predicting no change gives 0.44. That supports a large change's direction, and not its size. The other quantities are unchecked. No measured shift was compared for B. No measured shift was compared for Th.", "limits": "There is no silicon channel, gate metal or fixed charge, and the layer was put at the interface by hand. The potentials have no explicit long-range electrostatics. PET-MAD's energies favour large dipoles more than r²SCAN's do, so it probably exaggerates differences between layers. The slab's free faces can set its gap. The melt's height is fixed by an assumed volume for each oxide, which the added thickness mostly repeats.", "note": "This is one small glass. Its step scatters from glass to glass by 0.6 to 1.2 V, depending on the layer, so only the mean of many is a prediction. A state's shares are as the DFT code divides it among the atoms, and another division would give other shares.", "zero_of_the_shifts": "The blank only adds HfO₂ to HfO₂, which should shift nothing, yet its vacuum step lies 0.26 ± 0.05 V from that of the stack with no layer, for an unknown cause. So the zero of these shifts is unsure by about that much, and those from the blank were mostly more negative than the measured ones.", "threshold_shift_of_all_cells_V": {"mean": -0.376, "standard_error": 0.064, "cells": 128, "mean_from_the_stack_with_no_layer": -0.111}, "r2SCAN": {"vacuum_step_hafnia_less_silica_eV": -1.2, "slab_gap_eV": 4.092, "highest_filled_state_shares": {"O": 0.95, "Si": 0.0, "Hf": 0.02, "Th": 0.02, "B": 0.0}, "lowest_empty_state_shares": {"O": 0.41, "Si": 0.0, "Hf": 0.57, "Th": 0.02, "B": 0.0}, "threshold_shift_V": 0.11, "largest_force_left_eV_per_angstrom": 0.279, "dopants": {"B": {"effective_coordination_number": 3.44, "oxygen_bond_angstrom": 1.435, "share_of_its_oxygens_on_Si": 0.0, "share_of_its_oxygens_on_Hf": 0.86}, "Th": {"effective_coordination_number": 5.67, "oxygen_bond_angstrom": 2.344, "share_of_its_oxygens_on_Si": 0.23, "share_of_its_oxygens_on_Hf": 0.8}}, "Si_O_Si_bridges": 43, "oxygens_on_one_Si": 10, "O_O_bonds": 0}, "structure_from_the_learned_potentials": {"cell_angstrom": [10.5, 10.5, 29.0], "elements": "O O O Si O O Si Si O O O O O O Si O O Si Si O O O Si O O Si Si Si Si O O O Si Si O O O O O O O O O Si O Si O O O O O O Si Si Si O Si O Si O Si O O Si O Si Si O O O O O O O Hf Hf O O O Hf O O O Hf O Hf Hf O O O O Hf O Hf O O Hf O Hf O Hf O O Hf O Hf O O O O O O Hf O O O O Hf Hf Hf O O O O O Hf O Hf O O O Hf Hf Hf O O Hf O Hf O O O O O O O O Th O O Th Th O O O O O Th Th B B O O O O Th O", "tags": "01010100010011000111100111110000001010000111001100110011100000001111001121211112211112222111111121111222212212222111221122211112121121122122112111111111111111111111111", "positions_angstrom": [[1.491, 1.993, 8.645], [2.874, 3.769, 10.471], [9.067, 2.102, 5.139], [8.273, 5.894, 13.22], [9.126, 8.83, 7.297], [6.677, 5.803, 13.145], [10.117, 4.784, 8.021], [3.852, 3.66, 6.308], [1.049, 8.034, 7.363], [5.176, 8.425, 9.98], [8.272, 7.332, 5.296], [5.706, 0.946, 7.866], [7.472, 1.978, 9.714], [0.187, 10.286, 8.324], [5.2, 6.271, 6.923], [8.322, 10.027, 5.101], [3.523, 3.583, 7.868], [0.717, 0.783, 9.437], [3.558, 3.747, 11.975], [8.42, 1.368, 15.19], [1.549, 10.258, 10.419], [2.605, 4.09, 5.396], [10.39, 8.672, 8.299], [3.761, 1.501, 9.817], [2.56, 3.31, 13.184], [8.566, 1.887, 10.92], [6.272, 9.396, 10.649], [9.61, 4.638, 11.138], [1.323, 4.971, 5.77], [8.034, 4.657, 5.493], [4.728, 7.453, 5.917], [4.507, 6.543, 8.37], [7.152, 0.854, 8.617], [3.943, 8.838, 6.213], [2.668, 7.828, 10.029], [4.949, 4.838, 6.218], [10.018, 4.784, 9.598], [9.481, 3.463, 7.317], [6.614, 1.457, 5.42], [8.233, 0.871, 7.398], [0.058, 4.29, 5.031], [7.226, 9.958, 9.443], [3.088, 0.768, 12.424], [3.968, 7.925, 9.047], [1.112, 4.947, 7.398], [1.286, 8.006, 5.751], [10.009, 1.407, 10.346], [4.798, 2.628, 11.939], [4.82, 10.1, 5.786], [6.773, 6.34, 7.184], [8.534, 3.437, 11.418], [0.011, 8.166, 9.837], [9.26, 3.594, 5.7], [5.319, 1.043, 6.276], [2.916, 2.748, 9.157], [7.241, 8.708, 11.727], [4.218, 1.161, 11.364], [9.29, 6.03, 7.381], [9.034, 8.709, 5.672], [0.013, 8.662, 5.023], [8.076, 6.075, 6.3], [2.578, 8.879, 5.362], [1.52, 6.485, 5.273], [8.101, 0.973, 5.775], [1.032, 8.357, 12.198], [5.217, 5.42, 13.731], [1.424, 8.639, 10.671], [4.251, 5.141, 12.436], [3.565, 8.89, 7.792], [4.25, 2.17, 5.88], [5.457, 0.134, 11.326], [5.511, 4.049, 14.616], [6.87, 5.538, 23.271], [0.123, 0.141, 19.802], [4.158, 5.775, 23.371], [4.23, 9.378, 19.6], [10.329, 1.802, 17.556], [0.622, 7.512, 16.238], [10.098, 9.76, 17.425], [4.275, 1.872, 23.41], [8.182, 0.423, 23.413], [4.834, 7.54, 19.103], [9.68, 3.75, 19.152], [9.096, 9.229, 19.106], [7.971, 0.634, 18.622], [6.94, 7.465, 22.584], [1.376, 3.731, 21.802], [5.237, 7.488, 23.804], [10.456, 3.655, 23.39], [10.248, 7.664, 19.404], [2.857, 0.997, 19.765], [4.733, 3.501, 16.53], [8.197, 0.981, 12.215], [2.654, 1.2, 14.392], [8.199, 1.602, 21.066], [5.645, 0.359, 20.081], [9.533, 9.245, 23.206], [2.72, 3.503, 20.124], [6.016, 1.063, 18.251], [4.55, 6.533, 14.671], [1.472, 0.352, 18.153], [7.999, 8.223, 23.977], [8.285, 6.348, 21.44], [9.148, 5.275, 22.964], [5.665, 2.122, 21.977], [9.734, 6.058, 15.777], [2.689, 2.282, 22.329], [4.868, 5.562, 21.556], [2.338, 9.098, 18.658], [2.304, 5.188, 22.808], [2.953, 0.164, 23.57], [8.457, 9.179, 21.496], [6.36, 4.044, 21.822], [5.043, 9.964, 17.73], [3.174, 9.489, 21.321], [5.334, 0.716, 14.323], [10.232, 6.935, 23.45], [4.148, 9.102, 23.04], [10.157, 0.564, 15.753], [9.422, 1.805, 19.471], [4.606, 3.822, 23.885], [5.466, 0.183, 23.53], [7.993, 3.462, 22.869], [8.975, 4.68, 14.054], [2.236, 5.204, 17.918], [0.686, 3.84, 17.728], [10.31, 5.767, 17.786], [9.36, 1.967, 22.747], [8.833, 7.211, 14.012], [0.18, 0.517, 23.358], [7.579, 8.023, 18.625], [1.46, 7.183, 18.18], [6.802, 0.282, 21.905], [0.714, 3.903, 13.876], [0.051, 4.102, 15.896], [2.851, 7.515, 23.266], [1.662, 0.386, 21.837], [6.717, 4.44, 19.942], [1.268, 6.992, 22.059], [5.773, 8.936, 21.637], [0.262, 2.095, 21.214], [0.071, 5.289, 21.396], [0.81, 8.961, 22.173], [5.129, 5.299, 17.377], [1.724, 0.268, 16.117], [3.221, 7.465, 16.807], [0.394, 4.261, 11.976], [6.937, 2.149, 14.019], [0.704, 1.842, 14.353], [2.109, 2.389, 18.128], [8.469, 5.915, 19.14], [9.256, 9.01, 12.564], [8.876, 5.992, 11.694], [10.093, 9.656, 14.347], [6.231, 2.263, 16.552], [2.227, 6.697, 20.171], [3.29, 2.584, 15.632], [4.029, 5.366, 19.411], [2.395, 7.623, 14.81], [4.952, 9.933, 14.714], [3.063, 2.364, 19.22], [7.946, 6.21, 16.675], [3.584, 9.709, 14.602], [1.192, 5.797, 14.323], [5.826, 9.026, 15.204], [5.705, 7.535, 16.862], [4.455, 2.606, 18.561]]}, "structure_after_r2SCAN": {"cell_angstrom": [10.5, 10.5, 29.0], "elements": "O O O Si O O Si Si O O O O O O Si O O Si Si O O O Si O O Si Si Si Si O O O Si Si O O O O O O O O O Si O Si O O O O O O Si Si Si O Si O Si O Si O O Si O Si Si O O O O O O O Hf Hf O O O Hf O O O Hf O Hf Hf O O O O Hf O Hf O O Hf O Hf O Hf O O Hf O Hf O O O O O O Hf O O O O Hf Hf Hf O O O O O Hf O Hf O O O Hf Hf Hf O O Hf O Hf O O O O O O O O Th O O Th Th O O O O O Th Th B B O O O O Th O", "tags": "01010100010011000111100111110000001010000111001100110011100000001111001121211112211112222111111121111222212212222111221122211112121121122122112111111111111111111111111", "positions_angstrom": [[1.491, 1.993, 8.645], [2.871, 3.841, 10.325], [9.067, 2.102, 5.139], [8.168, 6.212, 13.089], [9.126, 8.83, 7.297], [6.604, 6.485, 12.942], [10.117, 4.784, 8.021], [3.852, 3.66, 6.308], [1.049, 8.034, 7.363], [5.191, 8.445, 9.977], [8.272, 7.332, 5.296], [5.706, 0.946, 7.866], [7.496, 2.01, 9.68], [0.178, 10.29, 8.312], [5.2, 6.271, 6.923], [8.322, 10.027, 5.101], [3.523, 3.583, 7.868], [0.722, 0.786, 9.418], [3.816, 3.974, 11.652], [8.576, 1.769, 15.063], [1.601, 10.282, 10.367], [2.605, 4.09, 5.396], [10.39, 8.672, 8.299], [3.792, 1.523, 9.709], [2.954, 3.707, 12.99], [8.576, 1.946, 10.895], [6.275, 9.435, 10.643], [9.62, 4.732, 11.154], [1.323, 4.971, 5.77], [8.034, 4.657, 5.493], [4.728, 7.453, 5.917], [4.507, 6.543, 8.37], [7.152, 0.854, 8.617], [3.943, 8.838, 6.213], [2.684, 7.826, 10.025], [4.949, 4.838, 6.218], [10.058, 4.776, 9.604], [9.481, 3.463, 7.317], [6.614, 1.457, 5.42], [8.233, 0.871, 7.398], [0.058, 4.29, 5.031], [7.238, 9.966, 9.427], [3.136, 1.1, 12.309], [3.985, 7.928, 9.049], [1.112, 4.947, 7.398], [1.286, 8.006, 5.751], [10.01, 1.369, 10.36], [4.988, 2.808, 11.614], [4.82, 10.1, 5.786], [6.773, 6.34, 7.184], [8.577, 3.491, 11.402], [0.033, 8.198, 9.845], [9.26, 3.594, 5.7], [5.319, 1.043, 6.276], [2.906, 2.747, 9.107], [7.283, 8.813, 11.712], [4.309, 1.32, 11.252], [9.29, 6.03, 7.381], [9.034, 8.709, 5.672], [0.013, 8.662, 5.023], [8.076, 6.075, 6.3], [2.578, 8.879, 5.362], [1.52, 6.485, 5.273], [8.101, 0.973, 5.775], [1.115, 8.496, 12.192], [5.154, 5.903, 13.294], [1.459, 8.673, 10.646], [4.522, 5.412, 11.858], [3.565, 8.89, 7.792], [4.25, 2.17, 5.88], [5.449, 0.185, 11.272], [5.446, 4.597, 14.276], [7.054, 6.152, 22.931], [0.33, 0.698, 19.544], [4.342, 6.389, 23.031], [4.46, 9.986, 19.326], [10.557, 2.315, 17.239], [0.708, 8.041, 15.965], [10.335, 10.303, 17.185], [4.459, 2.486, 23.071], [8.366, 1.037, 23.073], [5.043, 8.136, 18.78], [9.91, 4.274, 18.826], [9.293, 9.762, 18.842], [8.14, 1.25, 18.262], [7.124, 8.079, 22.245], [1.56, 4.345, 21.462], [5.42, 8.102, 23.464], [10.64, 4.269, 23.05], [10.434, 8.21, 19.072], [3.103, 1.557, 19.518], [4.735, 4.194, 16.225], [8.187, 1.097, 12.207], [2.985, 1.62, 14.294], [8.392, 2.198, 20.731], [5.853, 0.996, 19.741], [9.716, 9.859, 22.866], [2.882, 4.09, 19.787], [6.206, 1.697, 17.91], [4.243, 6.975, 14.035], [1.679, 0.837, 17.897], [8.182, 8.837, 23.638], [8.469, 6.962, 21.1], [9.332, 5.888, 22.625], [5.849, 2.735, 21.638], [9.937, 6.492, 15.513], [2.873, 2.895, 21.989], [5.052, 6.176, 21.216], [2.575, 9.626, 18.396], [2.488, 5.801, 22.468], [3.137, 0.778, 23.23], [8.641, 9.792, 21.156], [6.544, 4.657, 21.483], [5.262, 10.567, 17.413], [3.351, 10.049, 20.996], [5.302, 1.372, 14.28], [10.415, 7.548, 23.111], [4.332, 9.715, 22.7], [10.372, 1.046, 15.481], [9.627, 2.345, 19.131], [4.789, 4.436, 23.546], [5.65, 0.796, 23.191], [8.177, 4.076, 22.529], [8.486, 4.914, 13.995], [2.582, 5.61, 17.47], [0.938, 4.31, 17.396], [10.651, 6.23, 17.496], [9.543, 2.58, 22.408], [8.934, 7.476, 13.799], [0.364, 1.131, 23.018], [7.763, 8.617, 18.32], [1.74, 7.712, 17.788], [6.986, 0.896, 21.565], [1.227, 4.272, 13.796], [0.161, 4.505, 15.591], [3.035, 8.129, 22.926], [1.846, 0.999, 21.497], [6.931, 5.016, 19.613], [1.452, 7.606, 21.719], [5.957, 9.55, 21.298], [0.455, 2.705, 20.886], [0.234, 5.897, 21.044], [0.994, 9.575, 21.834], [5.334, 5.954, 17.022], [1.995, 0.688, 15.88], [3.327, 8.008, 16.475], [0.386, 4.42, 12.05], [7.166, 2.829, 13.986], [0.96, 2.226, 14.129], [2.292, 2.848, 17.876], [8.771, 6.426, 18.84], [9.268, 9.394, 12.473], [8.83, 6.075, 11.59], [10.284, 10.034, 14.176], [6.321, 3.002, 16.247], [2.415, 7.183, 19.794], [3.16, 3.335, 15.438], [4.224, 5.924, 19.079], [2.374, 8.232, 14.439], [5.169, 10.488, 14.519], [3.256, 2.918, 18.935], [8.208, 6.709, 16.539], [3.842, 10.106, 14.397], [1.173, 6.269, 14.1], [6.148, 9.622, 14.9], [5.96, 8.182, 16.654], [4.615, 3.224, 18.255]]}, "run_times": ["melt and quench of 2 cells with the learned potential PET-MAD, 64 runs (167 atoms): 2,367 to 5,486 s each on 4 vCPUs (AMD EPYC, Intel Xeon).", "r²SCAN relaxation, 128 runs (167 atoms): 151 to 1,305 s each on 16 vCPUs (AMD EPYC, Intel Xeon).", "HSE06 single point, 4 runs (167 atoms): 779 to 1,494 s each on 16 vCPUs (AMD EPYC, Intel Xeon)."]}